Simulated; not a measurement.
{"series": "Ions by the loss of Cl from TaCl4X, in the gas", "what_changes": "the ligand X", "about": "These values are gathered from the members' own records, and the series may have further members that aren't given here. A pair of members is compared in the methods that have both. The methods disagree on it if two put it in opposite orders, each by more than any stated margin, and it's otherwise too close to tell if one is within that margin. Signs are counted likewise. A percentage is null where the mean size is within the margin. Agreement between methods doesn't show that they're right.", "quantities": [{"quantity": "the threshold at 0 K of dissociative attachment, with the electron on what is lost, in eV", "methods_and_checks": ["A threshold is the least energy that an electron has to bring for the parts at rest, with no barrier or resonance calculated, and a negative one means that the step gives out energy. Single points in PySCF, in a triple-zeta basis with diffuse functions (quadruple zeta for CCSD(T)), on ωB97X-D3(BJ) structures, with a shared spin–orbit shift and, unless the value is vertical, zero-point energy. A member may never have been made. Each ion has the lowest form that any start reached. Other isomers weren't searched for, and may lie lower. Thresholds of attachment aren't checked against measurements."], "members": [{"member": "e⁻ + TaCpCl4 → TaCpCl3 + Cl⁻ (X = Cp)", "ωB97M-V": -0.32, "PBE0-D3(BJ)": -0.2, "r²SCAN-D4": -0.17, "B2GP-PLYP-D3(BJ)": -0.06}, {"member": "e⁻ + Ta(allyl)Cl4 → Ta(allyl)Cl3 + Cl⁻ (X = allyl, allyl)", "ωB97M-V": -0.29, "PBE0-D3(BJ)": -0.25, "r²SCAN-D4": -0.19, "B2GP-PLYP-D3(BJ)": -0.08}, {"member": "e⁻ + TaHCl4 → TaHCl3 + Cl⁻ (X = H)", "ωB97M-V": 0.29, "PBE0-D3(BJ)": 0.48, "r²SCAN-D4": 0.55, "B2GP-PLYP-D3(BJ)": 0.54, "CCSD(T)": 0.43}, {"member": "e⁻ + TaMeCl4 → TaMeCl3 + Cl⁻ (X = Me)", "ωB97M-V": 0.18, "PBE0-D3(BJ)": 0.33, "r²SCAN-D4": 0.4, "B2GP-PLYP-D3(BJ)": 0.43, "CCSD(T)": 0.32}, {"member": "e⁻ + TaEtCl4 → TaEtCl3 + Cl⁻ (X = Et)", "ωB97M-V": 0.2, "PBE0-D3(BJ)": 0.34, "r²SCAN-D4": 0.41, "B2GP-PLYP-D3(BJ)": 0.45, "CCSD(T)": 0.34}, {"member": "e⁻ + Ta(iPr)Cl4 → Ta(iPr)Cl3 + Cl⁻ (X = iPr, isopropyl)", "ωB97M-V": 0.18, "PBE0-D3(BJ)": 0.32, "r²SCAN-D4": 0.39, "B2GP-PLYP-D3(BJ)": 0.43}, {"member": "e⁻ + Ta(tBu)Cl4 → Ta(tBu)Cl3 + Cl⁻ (X = tBu, tert-butyl)", "note": "Ta(tBu)Cl3 has 1 further Ta–C contact at a bonding distance (2.54 Å) and 1 further Ta–H contact at a bonding distance (2.19 Å).", "ωB97M-V": 0.02, "PBE0-D3(BJ)": 0.15, "r²SCAN-D4": 0.28, "B2GP-PLYP-D3(BJ)": 0.31}, {"member": "e⁻ + Ta(CH2SiMe3)Cl4 → Ta(CH2SiMe3)Cl3 + Cl⁻ (X = CH2SiMe3, trimethylsilylmethyl)", "ωB97M-V": 0.25, "PBE0-D3(BJ)": 0.4, "r²SCAN-D4": 0.47, "B2GP-PLYP-D3(BJ)": 0.52}, {"member": "e⁻ + Ta(CH2Ph)Cl4 → Ta(CH2Ph)Cl3 + Cl⁻ (X = CH2Ph, benzyl)", "note": "Ta(CH2Ph)Cl3 has 2 further Ta–C contacts at a bonding distance (2.41, 2.61 Å).", "ωB97M-V": 0.11, "PBE0-D3(BJ)": 0.23, "r²SCAN-D4": 0.31, "B2GP-PLYP-D3(BJ)": 0.39}, {"member": "e⁻ + Ta(CF3)Cl4 → Ta(CF3)Cl3 + Cl⁻ (X = CF3, trifluoromethyl)", "ωB97M-V": 0.05, "PBE0-D3(BJ)": 0.2, "r²SCAN-D4": 0.32, "B2GP-PLYP-D3(BJ)": 0.32}, {"member": "e⁻ + Ta(vinyl)Cl4 → Ta(vinyl)Cl3 + Cl⁻ (X = vinyl, vinyl)", "ωB97M-V": 0.1, "PBE0-D3(BJ)": 0.21, "r²SCAN-D4": 0.25, "B2GP-PLYP-D3(BJ)": 0.37, "CCSD(T)": 0.24}, {"member": "e⁻ + Ta(SiH3)Cl4 → Ta(SiH3)Cl3 + Cl⁻ (X = SiH3, silyl)", "ωB97M-V": 0.21, "PBE0-D3(BJ)": 0.36, "r²SCAN-D4": 0.41, "B2GP-PLYP-D3(BJ)": 0.46, "CCSD(T)": 0.33}, {"member": "e⁻ + Ta(SiMe3)Cl4 → Ta(SiMe3)Cl3 + Cl⁻ (X = SiMe3, trimethylsilyl)", "ωB97M-V": 0.27, "PBE0-D3(BJ)": 0.4, "r²SCAN-D4": 0.45, "B2GP-PLYP-D3(BJ)": 0.5}, {"member": "e⁻ + Ta(SiCl3)Cl4 → Ta(SiCl3)Cl3 + Cl⁻ (X = SiCl3, trichlorosilyl)", "note": "Ta(SiCl3)Cl4 has 1 further Ta–Cl contact at a bonding distance (2.83 Å).", "ωB97M-V": 0.11, "PBE0-D3(BJ)": 0.24, "r²SCAN-D4": 0.29, "B2GP-PLYP-D3(BJ)": 0.38}, {"member": "e⁻ + Ta(GeH3)Cl4 → Ta(GeH3)Cl3 + Cl⁻ (X = GeH3, germyl)", "ωB97M-V": 0.2, "PBE0-D3(BJ)": 0.35, "r²SCAN-D4": 0.41, "B2GP-PLYP-D3(BJ)": 0.46}, {"member": "e⁻ + TaFCl4 → TaFCl3 + Cl⁻ (X = F)", "ωB97M-V": 0.16, "PBE0-D3(BJ)": 0.31, "r²SCAN-D4": 0.41, "B2GP-PLYP-D3(BJ)": 0.42, "CCSD(T)": 0.3}, {"member": "e⁻ + TaCl5 → TaCl4 + Cl⁻ (X = Cl)", "ωB97M-V": -0.07, "PBE0-D3(BJ)": 0.12, "r²SCAN-D4": 0.2, "B2GP-PLYP-D3(BJ)": 0.22, "CCSD(T)": 0.08}, {"member": "e⁻ + TaCl4Br → TaCl3Br + Cl⁻ (X = Br)", "ωB97M-V": -0.09, "PBE0-D3(BJ)": 0.09, "r²SCAN-D4": 0.18, "B2GP-PLYP-D3(BJ)": 0.2, "CCSD(T)": 0.05}, {"member": "e⁻ + TaCl4I → TaCl3I + Cl⁻ (X = I)", "ωB97M-V": -0.13, "PBE0-D3(BJ)": 0.07, "r²SCAN-D4": 0.15, "B2GP-PLYP-D3(BJ)": 0.19, "CCSD(T)": 0.02}, {"member": "e⁻ + TaCl4(NH2) → TaCl3(NH2) + Cl⁻ (X = NH2, amido)", "ωB97M-V": 0.25, "PBE0-D3(BJ)": 0.38, "r²SCAN-D4": 0.49, "B2GP-PLYP-D3(BJ)": 0.51, "CCSD(T)": 0.41}, {"member": "e⁻ + TaCl4(NHMe) → TaCl3(NHMe) + Cl⁻ (X = NHMe, methylamido)", "ωB97M-V": 0.19, "PBE0-D3(BJ)": 0.32, "r²SCAN-D4": 0.41, "B2GP-PLYP-D3(BJ)": 0.45, "CCSD(T)": 0.35}, {"member": "e⁻ + TaCl4(NHtBu) → TaCl3(NHtBu) + Cl⁻ (X = NHtBu, tert-butylamido)", "ωB97M-V": 0.06, "PBE0-D3(BJ)": 0.21, "r²SCAN-D4": 0.3, "B2GP-PLYP-D3(BJ)": 0.33}, {"member": "e⁻ + TaCl4(NMe2) → TaCl3(NMe2) + Cl⁻ (X = NMe2, dimethylamido)", "ωB97M-V": 0.13, "PBE0-D3(BJ)": 0.25, "r²SCAN-D4": 0.33, "B2GP-PLYP-D3(BJ)": 0.39}, {"member": "e⁻ + TaCl4(NEtMe) → TaCl3(NEtMe) + Cl⁻ (X = NEtMe, ethylmethylamido)", "ωB97M-V": 0.12, "PBE0-D3(BJ)": 0.24, "r²SCAN-D4": 0.31, "B2GP-PLYP-D3(BJ)": 0.39}, {"member": "e⁻ + TaCl4(NEt2) → TaCl3(NEt2) + Cl⁻ (X = NEt2, diethylamido)", "ωB97M-V": 0.13, "PBE0-D3(BJ)": 0.25, "r²SCAN-D4": 0.31, "B2GP-PLYP-D3(BJ)": 0.39}, {"member": "e⁻ + TaCl4(NiPr2) → TaCl3(NiPr2) + Cl⁻ (X = NiPr2, diisopropylamido)", "ωB97M-V": 0.0, "PBE0-D3(BJ)": 0.14, "r²SCAN-D4": 0.2, "B2GP-PLYP-D3(BJ)": 0.28}, {"member": "e⁻ + TaCl4(NC4H8) → TaCl3(NC4H8) + Cl⁻ (X = NC4H8, pyrrolidino)", "ωB97M-V": 0.25, "PBE0-D3(BJ)": 0.37, "r²SCAN-D4": 0.47, "B2GP-PLYP-D3(BJ)": 0.52}, {"member": "e⁻ + TaCl4(NSi2H6) → TaCl3(NSi2H6) + Cl⁻ (X = NSi2H6, disilylamido)", "note": "TaCl3(NSi2H6) has 1 further Ta–Si contact at a bonding distance (2.80 Å) and 1 further Ta–H contact at a bonding distance (2.24 Å).", "ωB97M-V": 0.24, "PBE0-D3(BJ)": 0.34, "r²SCAN-D4": 0.42, "B2GP-PLYP-D3(BJ)": 0.49}, {"member": "e⁻ + TaCl4(OH) → TaCl3(OH) + Cl⁻ (X = OH, hydroxo)", "ωB97M-V": 0.16, "PBE0-D3(BJ)": 0.31, "r²SCAN-D4": 0.4, "B2GP-PLYP-D3(BJ)": 0.4, "CCSD(T)": 0.29}, {"member": "e⁻ + TaCl4(OMe) → TaCl3(OMe) + Cl⁻ (X = OMe, methoxo)", "ωB97M-V": 0.23, "PBE0-D3(BJ)": 0.39, "r²SCAN-D4": 0.46, "B2GP-PLYP-D3(BJ)": 0.51, "CCSD(T)": 0.39}, {"member": "e⁻ + TaCl4(OEt) → TaCl3(OEt) + Cl⁻ (X = OEt, ethoxo)", "ωB97M-V": 0.24, "PBE0-D3(BJ)": 0.38, "r²SCAN-D4": 0.45, "B2GP-PLYP-D3(BJ)": 0.5}, {"member": "e⁻ + TaCl4(OiPr) → TaCl3(OiPr) + Cl⁻ (X = OiPr, isopropoxo)", "ωB97M-V": 0.26, "PBE0-D3(BJ)": 0.4, "r²SCAN-D4": 0.46, "B2GP-PLYP-D3(BJ)": 0.53}, {"member": "e⁻ + TaCl4(OtBu) → TaCl3(OtBu) + Cl⁻ (X = OtBu, tert-butoxo)", "ωB97M-V": 0.27, "PBE0-D3(BJ)": 0.41, "r²SCAN-D4": 0.46, "B2GP-PLYP-D3(BJ)": 0.54}, {"member": "e⁻ + TaCl4(OCH2CF3) → TaCl3(OCH2CF3) + Cl⁻ (X = OCH2CF3, 2,2,2-trifluoroethoxo)", "ωB97M-V": 0.19, "PBE0-D3(BJ)": 0.35, "r²SCAN-D4": 0.43, "B2GP-PLYP-D3(BJ)": 0.47}, {"member": "e⁻ + TaCl4(OPh) → TaCl3(OPh) + Cl⁻ (X = OPh, phenoxo)", "ωB97M-V": 0.22, "PBE0-D3(BJ)": 0.39, "r²SCAN-D4": 0.46, "B2GP-PLYP-D3(BJ)": 0.52}, {"member": "e⁻ + TaCl4(OSiH3) → TaCl3(OSiH3) + Cl⁻ (X = OSiH3, siloxo)", "ωB97M-V": 0.19, "PBE0-D3(BJ)": 0.35, "r²SCAN-D4": 0.42, "B2GP-PLYP-D3(BJ)": 0.46, "CCSD(T)": 0.33}, {"member": "e⁻ + TaCl4(OSiMe3) → TaCl3(OSiMe3) + Cl⁻ (X = OSiMe3, trimethylsiloxo)", "ωB97M-V": 0.32, "PBE0-D3(BJ)": 0.48, "r²SCAN-D4": 0.53, "B2GP-PLYP-D3(BJ)": 0.58}, {"member": "e⁻ + TaCl4(SMe) → TaCl3(SMe) + Cl⁻ (X = SMe, methanethiolato)", "ωB97M-V": -0.04, "PBE0-D3(BJ)": 0.1, "r²SCAN-D4": 0.17, "B2GP-PLYP-D3(BJ)": 0.23, "CCSD(T)": 0.11}, {"member": "e⁻ + TaCl4(StBu) → TaCl3(StBu) + Cl⁻ (X = StBu, tert-butanethiolato)", "ωB97M-V": -0.21, "PBE0-D3(BJ)": -0.05, "r²SCAN-D4": 0.03, "B2GP-PLYP-D3(BJ)": 0.09}, {"member": "e⁻ + TaCl4(O2CH) → TaCl3(O2CH) + Cl⁻ (X = O2CH, formato)", "ωB97M-V": 0.16, "PBE0-D3(BJ)": 0.3, "r²SCAN-D4": 0.44, "B2GP-PLYP-D3(BJ)": 0.46}, {"member": "e⁻ + TaCl4(OAc) → TaCl3(OAc) + Cl⁻ (X = OAc, acetato)", "ωB97M-V": 0.19, "PBE0-D3(BJ)": 0.33, "r²SCAN-D4": 0.47, "B2GP-PLYP-D3(BJ)": 0.49}, {"member": "e⁻ + TaCl4(acac) → TaCl3(acac) + Cl⁻ (X = acac, acetylacetonato)", "ωB97M-V": 0.28, "PBE0-D3(BJ)": 0.12, "r²SCAN-D4": 0.09, "B2GP-PLYP-D3(BJ)": 0.3}, {"member": "e⁻ + TaCl4(hfac) → TaCl3(hfac) + Cl⁻ (X = hfac, hexafluoroacetylacetonato)", "ωB97M-V": -0.25, "PBE0-D3(BJ)": -0.34, "r²SCAN-D4": -0.35, "B2GP-PLYP-D3(BJ)": -0.11}, {"member": "e⁻ + TaCl4(Me-amd) → TaCl3(Me-amd) + Cl⁻ (X = Me-amd, N,N'-dimethylacetamidinato)", "ωB97M-V": 0.2, "PBE0-D3(BJ)": 0.37, "r²SCAN-D4": 0.49, "B2GP-PLYP-D3(BJ)": 0.5}, {"member": "e⁻ + TaCl4(dmae) → TaCl3(dmae) + Cl⁻ (X = dmae, 2-dimethylaminoethoxo)", "ωB97M-V": 0.22, "PBE0-D3(BJ)": 0.4, "r²SCAN-D4": 0.53, "B2GP-PLYP-D3(BJ)": 0.53}, {"member": "e⁻ + TaCl4(dmp) → TaCl3(dmp) + Cl⁻ (X = dmp, 3-dimethylaminopropyl)", "ωB97M-V": 0.14, "PBE0-D3(BJ)": 0.28, "r²SCAN-D4": 0.4, "B2GP-PLYP-D3(BJ)": 0.43}], "agreement": {"margin": 0.05, "all methods": {"on_each_member's_sign": {"agree": 38, "disagree": 4, "too_close_to_tell": 4}, "on_each_pair's_order": {"agree": 617, "disagree": 31, "too_close_to_tell": 387}}, "PBE0-D3(BJ) against ωB97M-V": {"on_each_member's_sign": {"agree": 38, "disagree": 3, "too_close_to_tell": 5}, "on_each_pair's_order": {"agree": 681, "disagree": 25, "too_close_to_tell": 329}, "mean_difference": 0.132, "mean_absolute_difference_as_percent_of_the_mean_size": 78.3, "mean_absolute_difference_in_changes_between_members_as_percent_of_their_mean_size": 29.2}, "r²SCAN-D4 against ωB97M-V": {"on_each_member's_sign": {"agree": 38, "disagree": 3, "too_close_to_tell": 5}, "on_each_pair's_order": {"agree": 639, "disagree": 31, "too_close_to_tell": 365}, "mean_difference": 0.207, "mean_absolute_difference_as_percent_of_the_mean_size": 120.8, "mean_absolute_difference_in_changes_between_members_as_percent_of_their_mean_size": 44.3}, "B2GP-PLYP-D3(BJ) against ωB97M-V": {"on_each_member's_sign": {"agree": 38, "disagree": 4, "too_close_to_tell": 4}, "on_each_pair's_order": {"agree": 683, "disagree": 22, "too_close_to_tell": 330}, "mean_difference": 0.262, "mean_absolute_difference_as_percent_of_the_mean_size": 144.1, "mean_absolute_difference_in_changes_between_members_as_percent_of_their_mean_size": 22.9}, "CCSD(T) against ωB97M-V": {"on_each_member's_sign": {"agree": 11, "disagree": 1, "too_close_to_tell": 3}, "on_each_pair's_order": {"agree": 69, "disagree": 0, "too_close_to_tell": 36}, "mean_difference": 0.144, "mean_absolute_difference_as_percent_of_the_mean_size": 86.7, "mean_absolute_difference_in_changes_between_members_as_percent_of_their_mean_size": 8.3}}}, {"quantity": "the threshold at 0 K of dissociative ionisation, in eV", "methods_and_checks": ["A threshold is the least energy that an electron has to bring for the parts at rest, with no barrier or resonance calculated, and a negative one means that the step gives out energy. Single points in PySCF, in a triple-zeta basis with diffuse functions (quadruple zeta for CCSD(T)), on ωB97X-D3(BJ) structures, with a shared spin–orbit shift and, unless the value is vertical, zero-point energy. A member may never have been made. Each ion has the lowest form that any start reached. Other isomers weren't searched for, and may lie lower. The check that follows covers only the members that are marked as within it. On 16 measured thresholds of dissociative ionisation (of halomethanes, three hydrides and three carbonyls), ωB97M-V is off by a mean of 0.25 eV (2.1%), which passes the limit of 3% that was set beforehand, as do its trends."], "members": [{"member": "e⁻ + TaCpCl4 → TaCpCl3⁺ + Cl + 2 e⁻ (X = Cp)", "ωB97M-V": 9.69, "PBE0-D3(BJ)": 9.65, "r²SCAN-D4": 9.67, "B2GP-PLYP-D3(BJ)": 9.66}, {"member": "e⁻ + Ta(allyl)Cl4 → Ta(allyl)Cl3⁺ + Cl + 2 e⁻ (X = allyl, allyl)", "ωB97M-V": 10.33, "PBE0-D3(BJ)": 10.27, "r²SCAN-D4": 10.32, "B2GP-PLYP-D3(BJ)": 10.32}, {"member": "e⁻ + TaHCl4 → TaHCl3⁺ + Cl + 2 e⁻ (X = H)", "ωB97M-V": 11.31, "PBE0-D3(BJ)": 11.35, "r²SCAN-D4": 11.39, "B2GP-PLYP-D3(BJ)": 11.31, "CCSD(T)": 11.29}, {"member": "e⁻ + TaMeCl4 → TaMeCl3⁺ + Cl + 2 e⁻ (X = Me)", "ωB97M-V": 10.65, "PBE0-D3(BJ)": 10.63, "r²SCAN-D4": 10.65, "B2GP-PLYP-D3(BJ)": 10.65, "CCSD(T)": 10.65}, {"member": "e⁻ + TaEtCl4 → TaEtCl3⁺ (rearranged) + Cl + 2 e⁻ (X = Et)", "note": "TaEtCl3⁺ has 1 new Ta–H contact at a bonding distance (2.30 Å). So this value isn't comparable with an intact ion's.", "ωB97M-V": 10.52, "PBE0-D3(BJ)": 10.48, "r²SCAN-D4": 10.52, "B2GP-PLYP-D3(BJ)": 10.53, "CCSD(T)": 10.54}, {"member": "e⁻ + Ta(iPr)Cl4 → Ta(iPr)Cl3⁺ (rearranged) + Cl + 2 e⁻ (X = iPr, isopropyl)", "note": "Ta(iPr)Cl3⁺ has 1 new Ta–C contact at a bonding distance (2.57 Å) and 1 new Ta–H contact at a bonding distance (2.29 Å). So this value isn't comparable with an intact ion's.", "ωB97M-V": 10.4, "PBE0-D3(BJ)": 10.34, "r²SCAN-D4": 10.39, "B2GP-PLYP-D3(BJ)": 10.39}, {"member": "e⁻ + Ta(tBu)Cl4 → Ta(tBu)Cl3⁺ + Cl + 2 e⁻ (X = tBu, tert-butyl)", "ωB97M-V": 10.17, "PBE0-D3(BJ)": 10.09, "r²SCAN-D4": 10.13, "B2GP-PLYP-D3(BJ)": 10.16}, {"member": "e⁻ + Ta(CH2SiMe3)Cl4 → Ta(CH2SiMe3)Cl3⁺ + Cl + 2 e⁻ (X = CH2SiMe3, trimethylsilylmethyl)", "ωB97M-V": 10.34, "PBE0-D3(BJ)": 10.27, "r²SCAN-D4": 10.3, "B2GP-PLYP-D3(BJ)": 10.31}, {"member": "e⁻ + Ta(CH2Ph)Cl4 → Ta(CH2Ph)Cl3⁺ + Cl + 2 e⁻ (X = CH2Ph, benzyl)", "ωB97M-V": 10.09, "PBE0-D3(BJ)": 10.04, "r²SCAN-D4": 10.09, "B2GP-PLYP-D3(BJ)": 10.04}, {"member": "e⁻ + Ta(CF3)Cl4 → Ta(CF3)Cl3⁺ (rearranged) + Cl + 2 e⁻ (X = CF3, trifluoromethyl)", "note": "Ta(CF3)Cl3⁺ has 1 stretched or broken F–C bond (2.71 Å) and 1 new Ta–F contact at a bonding distance (1.83 Å). So this value isn't comparable with an intact ion's.", "ωB97M-V": 10.42, "PBE0-D3(BJ)": 10.56, "r²SCAN-D4": 10.54, "B2GP-PLYP-D3(BJ)": 10.43}, {"member": "e⁻ + Ta(vinyl)Cl4 → Ta(vinyl)Cl3⁺ + Cl + 2 e⁻ (X = vinyl, vinyl)", "ωB97M-V": 10.56, "PBE0-D3(BJ)": 10.52, "r²SCAN-D4": 10.55, "B2GP-PLYP-D3(BJ)": 10.54, "CCSD(T)": 10.57}, {"member": "e⁻ + Ta(SiH3)Cl4 → Ta(SiH3)Cl3⁺ + Cl + 2 e⁻ (X = SiH3, silyl)", "ωB97M-V": 10.99, "PBE0-D3(BJ)": 10.99, "r²SCAN-D4": 11.03, "B2GP-PLYP-D3(BJ)": 10.98, "CCSD(T)": 10.96}, {"member": "e⁻ + Ta(SiCl3)Cl4 → Ta(SiCl3)Cl3⁺ (rearranged) + Cl + 2 e⁻ (X = SiCl3, trichlorosilyl)", "note": "Ta(SiCl3)Cl4 has 1 further Ta–Cl contact at a bonding distance (2.83 Å). Ta(SiCl3)Cl3⁺ has 1 new Ta–Cl contact at a bonding distance (2.54 Å). So this value isn't comparable with an intact ion's.", "ωB97M-V": 11.03, "PBE0-D3(BJ)": 10.98, "r²SCAN-D4": 10.99, "B2GP-PLYP-D3(BJ)": 11.0}, {"member": "e⁻ + Ta(GeH3)Cl4 → Ta(GeH3)Cl3⁺ + Cl + 2 e⁻ (X = GeH3, germyl)", "ωB97M-V": 10.96, "PBE0-D3(BJ)": 10.96, "r²SCAN-D4": 11.0, "B2GP-PLYP-D3(BJ)": 10.96}, {"member": "e⁻ + TaFCl4 → TaFCl3⁺ + Cl + 2 e⁻ (X = F)", "ωB97M-V": 11.08, "PBE0-D3(BJ)": 11.05, "r²SCAN-D4": 11.1, "B2GP-PLYP-D3(BJ)": 11.06, "CCSD(T)": 11.04}, {"member": "e⁻ + TaCl5 → TaCl4⁺ + Cl + 2 e⁻ (X = Cl)", "ωB97M-V": 10.77, "PBE0-D3(BJ)": 10.77, "r²SCAN-D4": 10.79, "B2GP-PLYP-D3(BJ)": 10.75, "CCSD(T)": 10.74}, {"member": "e⁻ + TaCl4Br → TaCl3Br⁺ + Cl + 2 e⁻ (X = Br)", "ωB97M-V": 10.7, "PBE0-D3(BJ)": 10.68, "r²SCAN-D4": 10.7, "B2GP-PLYP-D3(BJ)": 10.65, "CCSD(T)": 10.64}, {"member": "e⁻ + TaCl4I → TaCl3I⁺ + Cl + 2 e⁻ (X = I)", "ωB97M-V": 10.61, "PBE0-D3(BJ)": 10.57, "r²SCAN-D4": 10.59, "B2GP-PLYP-D3(BJ)": 10.53, "CCSD(T)": 10.51}, {"member": "e⁻ + TaCl4(NH2) → TaCl3(NH2)⁺ + Cl + 2 e⁻ (X = NH2, amido)", "ωB97M-V": 10.64, "PBE0-D3(BJ)": 10.6, "r²SCAN-D4": 10.64, "B2GP-PLYP-D3(BJ)": 10.62, "CCSD(T)": 10.64}, {"member": "e⁻ + TaCl4(NHMe) → TaCl3(NHMe)⁺ + Cl + 2 e⁻ (X = NHMe, methylamido)", "ωB97M-V": 10.4, "PBE0-D3(BJ)": 10.36, "r²SCAN-D4": 10.39, "B2GP-PLYP-D3(BJ)": 10.37, "CCSD(T)": 10.4}, {"member": "e⁻ + TaCl4(NMe2) → TaCl3(NMe2)⁺ + Cl + 2 e⁻ (X = NMe2, dimethylamido)", "ωB97M-V": 10.22, "PBE0-D3(BJ)": 10.17, "r²SCAN-D4": 10.2, "B2GP-PLYP-D3(BJ)": 10.17}, {"member": "e⁻ + TaCl4(NEtMe) → TaCl3(NEtMe)⁺ + Cl + 2 e⁻ (X = NEtMe, ethylmethylamido)", "ωB97M-V": 10.15, "PBE0-D3(BJ)": 10.09, "r²SCAN-D4": 10.12, "B2GP-PLYP-D3(BJ)": 10.1}, {"member": "e⁻ + TaCl4(NiPr2) → TaCl3(NiPr2)⁺ + Cl + 2 e⁻ (X = NiPr2, diisopropylamido)", "ωB97M-V": 9.87, "PBE0-D3(BJ)": 9.82, "r²SCAN-D4": 9.85, "B2GP-PLYP-D3(BJ)": 9.82}, {"member": "e⁻ + TaCl4(NC4H8) → TaCl3(NC4H8)⁺ + Cl + 2 e⁻ (X = NC4H8, pyrrolidino)", "ωB97M-V": 10.17, "PBE0-D3(BJ)": 10.11, "r²SCAN-D4": 10.14, "B2GP-PLYP-D3(BJ)": 10.12}, {"member": "e⁻ + TaCl4(NSi2H6) → TaCl3(NSi2H6)⁺ + Cl + 2 e⁻ (X = NSi2H6, disilylamido)", "ωB97M-V": 10.31, "PBE0-D3(BJ)": 10.25, "r²SCAN-D4": 10.3, "B2GP-PLYP-D3(BJ)": 10.26}, {"member": "e⁻ + TaCl4(OH) → TaCl3(OH)⁺ + Cl + 2 e⁻ (X = OH, hydroxo)", "ωB97M-V": 10.53, "PBE0-D3(BJ)": 10.52, "r²SCAN-D4": 10.58, "B2GP-PLYP-D3(BJ)": 10.5, "CCSD(T)": 10.51}, {"member": "e⁻ + TaCl4(OMe) → TaCl3(OMe)⁺ + Cl + 2 e⁻ (X = OMe, methoxo)", "ωB97M-V": 10.32, "PBE0-D3(BJ)": 10.3, "r²SCAN-D4": 10.35, "B2GP-PLYP-D3(BJ)": 10.29, "CCSD(T)": 10.3}, {"member": "e⁻ + TaCl4(OEt) → TaCl3(OEt)⁺ + Cl + 2 e⁻ (X = OEt, ethoxo)", "ωB97M-V": 10.25, "PBE0-D3(BJ)": 10.21, "r²SCAN-D4": 10.24, "B2GP-PLYP-D3(BJ)": 10.19}, {"member": "e⁻ + TaCl4(OiPr) → TaCl3(OiPr)⁺ + Cl + 2 e⁻ (X = OiPr, isopropoxo)", "ωB97M-V": 10.18, "PBE0-D3(BJ)": 10.15, "r²SCAN-D4": 10.17, "B2GP-PLYP-D3(BJ)": 10.14}, {"member": "e⁻ + TaCl4(OtBu) → TaCl3(OtBu)⁺ + Cl + 2 e⁻ (X = OtBu, tert-butoxo)", "ωB97M-V": 10.12, "PBE0-D3(BJ)": 10.08, "r²SCAN-D4": 10.08, "B2GP-PLYP-D3(BJ)": 10.06}, {"member": "e⁻ + TaCl4(OCH2CF3) → TaCl3(OCH2CF3)⁺ + Cl + 2 e⁻ (X = OCH2CF3, 2,2,2-trifluoroethoxo)", "ωB97M-V": 10.54, "PBE0-D3(BJ)": 10.53, "r²SCAN-D4": 10.56, "B2GP-PLYP-D3(BJ)": 10.52}, {"member": "e⁻ + TaCl4(OPh) → TaCl3(OPh)⁺ + Cl + 2 e⁻ (X = OPh, phenoxo)", "ωB97M-V": 10.31, "PBE0-D3(BJ)": 10.28, "r²SCAN-D4": 10.31, "B2GP-PLYP-D3(BJ)": 10.29}, {"member": "e⁻ + TaCl4(OSiH3) → TaCl3(OSiH3)⁺ + Cl + 2 e⁻ (X = OSiH3, siloxo)", "ωB97M-V": 10.38, "PBE0-D3(BJ)": 10.35, "r²SCAN-D4": 10.39, "B2GP-PLYP-D3(BJ)": 10.34, "CCSD(T)": 10.34}, {"member": "e⁻ + TaCl4(OSiMe3) → TaCl3(OSiMe3)⁺ + Cl + 2 e⁻ (X = OSiMe3, trimethylsiloxo)", "ωB97M-V": 10.14, "PBE0-D3(BJ)": 10.08, "r²SCAN-D4": 10.11, "B2GP-PLYP-D3(BJ)": 10.1}, {"member": "e⁻ + TaCl4(SMe) → TaCl3(SMe)⁺ + Cl + 2 e⁻ (X = SMe, methanethiolato)", "ωB97M-V": 10.54, "PBE0-D3(BJ)": 10.53, "r²SCAN-D4": 10.57, "B2GP-PLYP-D3(BJ)": 10.53, "CCSD(T)": 10.55}, {"member": "e⁻ + TaCl4(StBu) → TaCl3(StBu)⁺ + Cl + 2 e⁻ (X = StBu, tert-butanethiolato)", "ωB97M-V": 10.17, "PBE0-D3(BJ)": 10.13, "r²SCAN-D4": 10.13, "B2GP-PLYP-D3(BJ)": 10.12}, {"member": "e⁻ + TaCl4(O2CH) → TaCl3(O2CH)⁺ + Cl + 2 e⁻ (X = O2CH, formato)", "ωB97M-V": 10.88, "PBE0-D3(BJ)": 10.83, "r²SCAN-D4": 10.9, "B2GP-PLYP-D3(BJ)": 10.86}, {"member": "e⁻ + TaCl4(OAc) → TaCl3(OAc)⁺ + Cl + 2 e⁻ (X = OAc, acetato)", "ωB97M-V": 10.59, "PBE0-D3(BJ)": 10.52, "r²SCAN-D4": 10.58, "B2GP-PLYP-D3(BJ)": 10.58}, {"member": "e⁻ + TaCl4(acac) → TaCl3(acac)⁺ + Cl + 2 e⁻ (X = acac, acetylacetonato)", "ωB97M-V": 10.0, "PBE0-D3(BJ)": 9.92, "r²SCAN-D4": 9.99, "B2GP-PLYP-D3(BJ)": 9.99}, {"member": "e⁻ + TaCl4(hfac) → TaCl3(hfac)⁺ + Cl + 2 e⁻ (X = hfac, hexafluoroacetylacetonato)", "ωB97M-V": 10.73, "PBE0-D3(BJ)": 10.67, "r²SCAN-D4": 10.75, "B2GP-PLYP-D3(BJ)": 10.74}, {"member": "e⁻ + TaCl4(Me-amd) → TaCl3(Me-amd)⁺ + Cl + 2 e⁻ (X = Me-amd, N,N'-dimethylacetamidinato)", "ωB97M-V": 9.86, "PBE0-D3(BJ)": 9.79, "r²SCAN-D4": 9.84, "B2GP-PLYP-D3(BJ)": 9.84}, {"member": "e⁻ + TaCl4(dmae) → TaCl3(dmae)⁺ + Cl + 2 e⁻ (X = dmae, 2-dimethylaminoethoxo)", "ωB97M-V": 9.99, "PBE0-D3(BJ)": 9.93, "r²SCAN-D4": 9.97, "B2GP-PLYP-D3(BJ)": 9.95}, {"member": "e⁻ + TaCl4(dmp) → TaCl3(dmp)⁺ + Cl + 2 e⁻ (X = dmp, 3-dimethylaminopropyl)", "ωB97M-V": 9.89, "PBE0-D3(BJ)": 9.8, "r²SCAN-D4": 9.84, "B2GP-PLYP-D3(BJ)": 9.85}], "agreement": {"margin": 0.05, "all methods": {"on_each_member's_sign": {"agree": 43, "disagree": 0}, "on_each_pair's_order": {"agree": 799, "disagree": 1, "too_close_to_tell": 103}}, "PBE0-D3(BJ) against ωB97M-V": {"on_each_member's_sign": {"agree": 43, "disagree": 0}, "on_each_pair's_order": {"agree": 809, "disagree": 1, "too_close_to_tell": 93}, "mean_difference": -0.0367, "mean_absolute_difference_as_percent_of_the_mean_size": 0.4, "mean_absolute_difference_in_changes_between_members_as_percent_of_their_mean_size": 8.7}, "r²SCAN-D4 against ωB97M-V": {"on_each_member's_sign": {"agree": 43, "disagree": 0}, "on_each_pair's_order": {"agree": 810, "disagree": 0, "too_close_to_tell": 93}, "mean_difference": -0.00116, "mean_absolute_difference_as_percent_of_the_mean_size": 0.2, "mean_absolute_difference_in_changes_between_members_as_percent_of_their_mean_size": 8.6}, "B2GP-PLYP-D3(BJ) against ωB97M-V": {"on_each_member's_sign": {"agree": 43, "disagree": 0}, "on_each_pair's_order": {"agree": 816, "disagree": 0, "too_close_to_tell": 87}, "mean_difference": -0.0274, "mean_absolute_difference_as_percent_of_the_mean_size": 0.3, "mean_absolute_difference_in_changes_between_members_as_percent_of_their_mean_size": 5.9}, "CCSD(T) against ωB97M-V": {"on_each_member's_sign": {"agree": 15, "disagree": 0}, "on_each_pair's_order": {"agree": 88, "disagree": 0, "too_close_to_tell": 17}, "mean_difference": -0.0213, "mean_absolute_difference_as_percent_of_the_mean_size": 0.3, "mean_absolute_difference_in_changes_between_members_as_percent_of_their_mean_size": 11.5}}}, {"quantity": "the threshold at 0 K of dissociative attachment, with the electron on what remains, in eV", "methods_and_checks": ["A threshold is the least energy that an electron has to bring for the parts at rest, with no barrier or resonance calculated, and a negative one means that the step gives out energy. Single points in PySCF, in a triple-zeta basis with diffuse functions (quadruple zeta for CCSD(T)), on ωB97X-D3(BJ) structures, with a shared spin–orbit shift and, unless the value is vertical, zero-point energy. A member may never have been made. Each ion has the lowest form that any start reached. Other isomers weren't searched for, and may lie lower. Thresholds of attachment aren't checked against measurements."], "members": [{"member": "e⁻ + TaCpCl4 → TaCpCl3⁻ + Cl (X = Cp)", "note": "The methods disagree on the spin of TaCpCl3⁻: the singlet is lower in B2GP-PLYP-D3(BJ), by up to 0.11 eV. The relaxed TaCpCl3⁻ is taken as the triplet in every method.", "ωB97M-V": 1.78, "PBE0-D3(BJ)": 1.92, "r²SCAN-D4": 2.04, "B2GP-PLYP-D3(BJ)": 2.11}, {"member": "e⁻ + Ta(allyl)Cl4 → Ta(allyl)Cl3⁻ + Cl (X = allyl, allyl)", "ωB97M-V": 1.05, "PBE0-D3(BJ)": 1.08, "r²SCAN-D4": 1.26, "B2GP-PLYP-D3(BJ)": 1.14}, {"member": "e⁻ + TaHCl4 → TaHCl3⁻ + Cl (X = H)", "ωB97M-V": 2.15, "PBE0-D3(BJ)": 2.36, "r²SCAN-D4": 2.55, "B2GP-PLYP-D3(BJ)": 2.48, "CCSD(T)": 2.3}, {"member": "e⁻ + TaMeCl4 → TaMeCl3⁻ + Cl (X = Me)", "note": "The singlet of TaMeCl3⁻ lies too close to its triplet to be sure of its spin.", "ωB97M-V": 2.29, "PBE0-D3(BJ)": 2.49, "r²SCAN-D4": 2.68, "B2GP-PLYP-D3(BJ)": 2.62, "CCSD(T)": 2.44}, {"member": "e⁻ + TaEtCl4 → TaEtCl3⁻ + Cl (X = Et)", "note": "The singlet of TaEtCl3⁻ lies too close to its triplet to be sure of its spin.", "ωB97M-V": 2.34, "PBE0-D3(BJ)": 2.52, "r²SCAN-D4": 2.7, "B2GP-PLYP-D3(BJ)": 2.68, "CCSD(T)": 2.49}, {"member": "e⁻ + Ta(iPr)Cl4 → Ta(iPr)Cl3⁻ + Cl (X = iPr, isopropyl)", "ωB97M-V": 2.32, "PBE0-D3(BJ)": 2.5, "r²SCAN-D4": 2.68, "B2GP-PLYP-D3(BJ)": 2.66}, {"member": "e⁻ + Ta(tBu)Cl4 → Ta(tBu)Cl3⁻ (rearranged) + Cl (X = tBu, tert-butyl)", "note": "Ta(tBu)Cl3⁻ has 1 stretched or broken Ta–H bond (3.20 Å). So this value isn't comparable with an intact ion's.", "ωB97M-V": 2.14, "PBE0-D3(BJ)": 2.31, "r²SCAN-D4": 2.49, "B2GP-PLYP-D3(BJ)": 2.49}, {"member": "e⁻ + Ta(CH2SiMe3)Cl4 → Ta(CH2SiMe3)Cl3⁻ + Cl (X = CH2SiMe3, trimethylsilylmethyl)", "note": "The singlet of Ta(CH2SiMe3)Cl3⁻ lies too close to its triplet to be sure of its spin.", "ωB97M-V": 2.32, "PBE0-D3(BJ)": 2.52, "r²SCAN-D4": 2.69, "B2GP-PLYP-D3(BJ)": 2.67}, {"member": "e⁻ + Ta(CH2Ph)Cl4 → Ta(CH2Ph)Cl3⁻ + Cl (X = CH2Ph, benzyl)", "ωB97M-V": 1.84, "PBE0-D3(BJ)": 1.88, "r²SCAN-D4": 2.05, "B2GP-PLYP-D3(BJ)": 1.92}, {"member": "e⁻ + Ta(CF3)Cl4 → Ta(CF3)Cl3⁻ + Cl (X = CF3, trifluoromethyl)", "ωB97M-V": 1.3, "PBE0-D3(BJ)": 1.5, "r²SCAN-D4": 1.75, "B2GP-PLYP-D3(BJ)": 1.64}, {"member": "e⁻ + Ta(vinyl)Cl4 → Ta(vinyl)Cl3⁻ (rearranged) + Cl (X = vinyl, vinyl)", "note": "Ta(vinyl)Cl3⁻ has 1 new Ta–C contact at a bonding distance (2.16 Å). So this value isn't comparable with an intact ion's.", "ωB97M-V": 1.49, "PBE0-D3(BJ)": 1.54, "r²SCAN-D4": 1.68, "B2GP-PLYP-D3(BJ)": 1.48, "CCSD(T)": 1.35}, {"member": "e⁻ + Ta(SiH3)Cl4 → Ta(SiH3)Cl3⁻ + Cl (X = SiH3, silyl)", "ωB97M-V": 1.69, "PBE0-D3(BJ)": 1.85, "r²SCAN-D4": 1.99, "B2GP-PLYP-D3(BJ)": 2.04, "CCSD(T)": 1.81}, {"member": "e⁻ + Ta(SiCl3)Cl4 → Ta(SiCl3)Cl3⁻ + Cl (X = SiCl3, trichlorosilyl)", "note": "Ta(SiCl3)Cl4 has 1 further Ta–Cl contact at a bonding distance (2.83 Å).", "ωB97M-V": 0.93, "PBE0-D3(BJ)": 1.07, "r²SCAN-D4": 1.22, "B2GP-PLYP-D3(BJ)": 1.29}, {"member": "e⁻ + Ta(GeH3)Cl4 → Ta(GeH3)Cl3⁻ + Cl (X = GeH3, germyl)", "ωB97M-V": 1.65, "PBE0-D3(BJ)": 1.83, "r²SCAN-D4": 1.99, "B2GP-PLYP-D3(BJ)": 2.02}, {"member": "e⁻ + TaFCl4 → TaFCl3⁻ + Cl (X = F)", "note": "In ωB97M-V, TaFCl3⁻ is a mixture of spins (⟨S²⟩ is 0.18, against 0.00 for a pure singlet), and no energy is corrected for that.", "ωB97M-V": 1.76, "PBE0-D3(BJ)": 2.08, "r²SCAN-D4": 2.22, "B2GP-PLYP-D3(BJ)": 2.07, "CCSD(T)": 1.77}, {"member": "e⁻ + TaCl5 → TaCl4⁻ + Cl (X = Cl)", "note": "The singlet of TaCl4⁻ lies too close to its triplet to be sure of its spin.", "ωB97M-V": 1.59, "PBE0-D3(BJ)": 1.84, "r²SCAN-D4": 2.07, "B2GP-PLYP-D3(BJ)": 1.98, "CCSD(T)": 1.78}, {"member": "e⁻ + TaCl4Br → TaCl3Br⁻ + Cl (X = Br)", "note": "The singlet of TaCl3Br⁻ lies too close to its triplet to be sure of its spin.", "ωB97M-V": 1.49, "PBE0-D3(BJ)": 1.75, "r²SCAN-D4": 1.97, "B2GP-PLYP-D3(BJ)": 1.9, "CCSD(T)": 1.67}, {"member": "e⁻ + TaCl4I → TaCl3I⁻ + Cl (X = I)", "ωB97M-V": 1.32, "PBE0-D3(BJ)": 1.61, "r²SCAN-D4": 1.81, "B2GP-PLYP-D3(BJ)": 1.79, "CCSD(T)": 1.54}, {"member": "e⁻ + TaCl4(NH2) → TaCl3(NH2)⁻ + Cl (X = NH2, amido)", "note": "In ωB97M-V, TaCl3(NH2)⁻ is a mixture of spins (⟨S²⟩ is 0.31, against 0.00 for a pure singlet), and no energy is corrected for that.", "ωB97M-V": 2.4, "PBE0-D3(BJ)": 2.69, "r²SCAN-D4": 2.79, "B2GP-PLYP-D3(BJ)": 2.7, "CCSD(T)": 2.44}, {"member": "e⁻ + TaCl4(NHMe) → TaCl3(NHMe)⁻ + Cl (X = NHMe, methylamido)", "note": "The triplet of TaCl3(NHMe)⁻ lies too close to its singlet to be sure of its spin. In ωB97M-V, TaCl3(NHMe)⁻ is a mixture of spins (⟨S²⟩ is 0.31, against 0.00 for a pure singlet), and no energy is corrected for that.", "ωB97M-V": 2.44, "PBE0-D3(BJ)": 2.73, "r²SCAN-D4": 2.81, "B2GP-PLYP-D3(BJ)": 2.76, "CCSD(T)": 2.49}, {"member": "e⁻ + TaCl4(NMe2) → TaCl3(NMe2)⁻ + Cl (X = NMe2, dimethylamido)", "note": "The triplet of TaCl3(NMe2)⁻ lies too close to its singlet to be sure of its spin. In ωB97M-V, TaCl3(NMe2)⁻ is a mixture of spins (⟨S²⟩ is 0.30, against 0.00 for a pure singlet), and no energy is corrected for that.", "ωB97M-V": 2.58, "PBE0-D3(BJ)": 2.78, "r²SCAN-D4": 2.9, "B2GP-PLYP-D3(BJ)": 2.9}, {"member": "e⁻ + TaCl4(NEtMe) → TaCl3(NEtMe)⁻ + Cl (X = NEtMe, ethylmethylamido)", "note": "The triplet of TaCl3(NEtMe)⁻ lies too close to its singlet to be sure of its spin. In ωB97M-V, TaCl3(NEtMe)⁻ is a mixture of spins (⟨S²⟩ is 0.37, against 0.00 for a pure singlet), and no energy is corrected for that.", "ωB97M-V": 2.58, "PBE0-D3(BJ)": 2.79, "r²SCAN-D4": 2.9, "B2GP-PLYP-D3(BJ)": 2.92}, {"member": "e⁻ + TaCl4(NiPr2) → TaCl3(NiPr2)⁻ + Cl (X = NiPr2, diisopropylamido)", "note": "The triplet of TaCl3(NiPr2)⁻ lies too close to its singlet to be sure of its spin. In ωB97M-V, TaCl3(NiPr2)⁻ is a mixture of spins (⟨S²⟩ is 0.38, against 0.00 for a pure singlet), and no energy is corrected for that.", "ωB97M-V": 2.47, "PBE0-D3(BJ)": 2.69, "r²SCAN-D4": 2.77, "B2GP-PLYP-D3(BJ)": 2.82}, {"member": "e⁻ + TaCl4(NC4H8) → TaCl3(NC4H8)⁻ + Cl (X = NC4H8, pyrrolidino)", "note": "The methods disagree on the spin of TaCl3(NC4H8)⁻: the singlet is lower in B2GP-PLYP-D3(BJ), by up to 0.02 eV. The relaxed TaCl3(NC4H8)⁻ is taken as the triplet in every method.", "ωB97M-V": 2.73, "PBE0-D3(BJ)": 2.93, "r²SCAN-D4": 3.11, "B2GP-PLYP-D3(BJ)": 3.13}, {"member": "e⁻ + TaCl4(NSi2H6) → TaCl3(NSi2H6)⁻ (rearranged) + Cl (X = NSi2H6, disilylamido)", "note": "TaCl3(NSi2H6)⁻ has 1 stretched or broken Si–H bond (2.50 Å). So this value isn't comparable with an intact ion's.", "ωB97M-V": 1.81, "PBE0-D3(BJ)": 1.83, "r²SCAN-D4": 1.92, "B2GP-PLYP-D3(BJ)": 1.95}, {"member": "e⁻ + TaCl4(OH) → TaCl3(OH)⁻ + Cl (X = OH, hydroxo)", "note": "In ωB97M-V, TaCl3(OH)⁻ is a mixture of spins (⟨S²⟩ is 0.24, against 0.00 for a pure singlet), and no energy is corrected for that.", "ωB97M-V": 2.08, "PBE0-D3(BJ)": 2.39, "r²SCAN-D4": 2.51, "B2GP-PLYP-D3(BJ)": 2.39, "CCSD(T)": 2.08}, {"member": "e⁻ + TaCl4(OMe) → TaCl3(OMe)⁻ + Cl (X = OMe, methoxo)", "note": "In ωB97M-V, TaCl3(OMe)⁻ is a mixture of spins (⟨S²⟩ is 0.17, against 0.00 for a pure singlet), and no energy is corrected for that.", "ωB97M-V": 2.18, "PBE0-D3(BJ)": 2.49, "r²SCAN-D4": 2.61, "B2GP-PLYP-D3(BJ)": 2.53, "CCSD(T)": 2.21}, {"member": "e⁻ + TaCl4(OEt) → TaCl3(OEt)⁻ + Cl (X = OEt, ethoxo)", "note": "ωB97M-V lies 0.31 eV outside the other functionals' range for this value, so the main value is unsure. In smaller compounds of transition metals where it did so, CCSD(T) usually lay towards the others. In ωB97M-V, TaCl3(OEt)⁻ is a mixture of spins (⟨S²⟩ is 0.18, against 0.00 for a pure singlet), and no energy is corrected for that.", "ωB97M-V": 2.21, "PBE0-D3(BJ)": 2.52, "r²SCAN-D4": 2.62, "B2GP-PLYP-D3(BJ)": 2.54}, {"member": "e⁻ + TaCl4(OiPr) → TaCl3(OiPr)⁻ + Cl (X = OiPr, isopropoxo)", "note": "ωB97M-V lies 0.31 eV outside the other functionals' range for this value, so the main value is unsure. In smaller compounds of transition metals where it did so, CCSD(T) usually lay towards the others. In ωB97M-V, TaCl3(OiPr)⁻ is a mixture of spins (⟨S²⟩ is 0.18, against 0.00 for a pure singlet), and no energy is corrected for that.", "ωB97M-V": 2.26, "PBE0-D3(BJ)": 2.58, "r²SCAN-D4": 2.68, "B2GP-PLYP-D3(BJ)": 2.61}, {"member": "e⁻ + TaCl4(OtBu) → TaCl3(OtBu)⁻ + Cl (X = OtBu, tert-butoxo)", "note": "ωB97M-V lies 0.30 eV outside the other functionals' range for this value, so the main value is unsure. In smaller compounds of transition metals where it did so, CCSD(T) usually lay towards the others. In ωB97M-V, TaCl3(OtBu)⁻ is a mixture of spins (⟨S²⟩ is 0.15, against 0.00 for a pure singlet), and no energy is corrected for that.", "ωB97M-V": 2.29, "PBE0-D3(BJ)": 2.59, "r²SCAN-D4": 2.68, "B2GP-PLYP-D3(BJ)": 2.63}, {"member": "e⁻ + TaCl4(OCH2CF3) → TaCl3(OCH2CF3)⁻ + Cl (X = OCH2CF3, 2,2,2-trifluoroethoxo)", "note": "ωB97M-V lies 0.32 eV outside the other functionals' range for this value, so the main value is unsure. In smaller compounds of transition metals where it did so, CCSD(T) usually lay towards the others. In ωB97M-V, TaCl3(OCH2CF3)⁻ is a mixture of spins (⟨S²⟩ is 0.19, against 0.00 for a pure singlet), and no energy is corrected for that.", "ωB97M-V": 1.84, "PBE0-D3(BJ)": 2.16, "r²SCAN-D4": 2.29, "B2GP-PLYP-D3(BJ)": 2.19}, {"member": "e⁻ + TaCl4(OPh) → TaCl3(OPh)⁻ + Cl (X = OPh, phenoxo)", "note": "ωB97M-V lies 0.34 eV outside the other functionals' range for this value, so the main value is unsure. In smaller compounds of transition metals where it did so, CCSD(T) usually lay towards the others. In ωB97M-V, TaCl3(OPh)⁻ is a mixture of spins (⟨S²⟩ is 0.15, against 0.00 for a pure singlet), and no energy is corrected for that.", "ωB97M-V": 1.94, "PBE0-D3(BJ)": 2.28, "r²SCAN-D4": 2.39, "B2GP-PLYP-D3(BJ)": 2.33}, {"member": "e⁻ + TaCl4(OSiH3) → TaCl3(OSiH3)⁻ + Cl (X = OSiH3, siloxo)", "note": "In ωB97M-V, TaCl3(OSiH3)⁻ is a mixture of spins (⟨S²⟩ is 0.19, against 0.00 for a pure singlet), and no energy is corrected for that.", "ωB97M-V": 1.99, "PBE0-D3(BJ)": 2.32, "r²SCAN-D4": 2.41, "B2GP-PLYP-D3(BJ)": 2.33, "CCSD(T)": 2.0}, {"member": "e⁻ + TaCl4(OSiMe3) → TaCl3(OSiMe3)⁻ + Cl (X = OSiMe3, trimethylsiloxo)", "note": "ωB97M-V lies 0.33 eV outside the other functionals' range for this value, so the main value is unsure. In smaller compounds of transition metals where it did so, CCSD(T) usually lay towards the others. In ωB97M-V, TaCl3(OSiMe3)⁻ is a mixture of spins (⟨S²⟩ is 0.19, against 0.00 for a pure singlet), and no energy is corrected for that.", "ωB97M-V": 2.2, "PBE0-D3(BJ)": 2.54, "r²SCAN-D4": 2.61, "B2GP-PLYP-D3(BJ)": 2.53}, {"member": "e⁻ + TaCl4(SMe) → TaCl3(SMe)⁻ + Cl (X = SMe, methanethiolato)", "ωB97M-V": 1.92, "PBE0-D3(BJ)": 2.13, "r²SCAN-D4": 2.32, "B2GP-PLYP-D3(BJ)": 2.33, "CCSD(T)": 2.11}, {"member": "e⁻ + TaCl4(StBu) → TaCl3(StBu)⁻ + Cl (X = StBu, tert-butanethiolato)", "ωB97M-V": 1.74, "PBE0-D3(BJ)": 1.99, "r²SCAN-D4": 2.17, "B2GP-PLYP-D3(BJ)": 2.19}, {"member": "e⁻ + TaCl4(O2CH) → TaCl3(O2CH)⁻ + Cl (X = O2CH, formato)", "note": "The singlet of TaCl3(O2CH)⁻ lies too close to its triplet to be sure of its spin.", "ωB97M-V": 2.0, "PBE0-D3(BJ)": 2.18, "r²SCAN-D4": 2.4, "B2GP-PLYP-D3(BJ)": 2.36}, {"member": "e⁻ + TaCl4(OAc) → TaCl3(OAc)⁻ + Cl (X = OAc, acetato)", "note": "The singlet of TaCl3(OAc)⁻ lies too close to its triplet to be sure of its spin.", "ωB97M-V": 2.19, "PBE0-D3(BJ)": 2.38, "r²SCAN-D4": 2.6, "B2GP-PLYP-D3(BJ)": 2.55}, {"member": "e⁻ + TaCl4(acac) → TaCl3(acac)⁻ + Cl (X = acac, acetylacetonato)", "note": "In ωB97M-V, TaCl3(acac)⁻ is a mixture of spins (⟨S²⟩ is 0.78, against 0.00 for a pure singlet), and no energy is corrected for that.", "ωB97M-V": 2.07, "PBE0-D3(BJ)": 2.05, "r²SCAN-D4": 2.16, "B2GP-PLYP-D3(BJ)": 2.36}, {"member": "e⁻ + TaCl4(hfac) → TaCl3(hfac)⁻ + Cl (X = hfac, hexafluoroacetylacetonato)", "ωB97M-V": 0.47, "PBE0-D3(BJ)": 0.33, "r²SCAN-D4": 0.36, "B2GP-PLYP-D3(BJ)": 0.26}, {"member": "e⁻ + TaCl4(Me-amd) → TaCl3(Me-amd)⁻ + Cl (X = Me-amd, N,N'-dimethylacetamidinato)", "note": "The methods disagree on the spin of TaCl3(Me-amd)⁻: the triplet is lower in PBE0-D3(BJ), by up to 0.04 eV. The relaxed TaCl3(Me-amd)⁻ is taken as the singlet in every method. In ωB97M-V, TaCl3(Me-amd)⁻ is a mixture of spins (⟨S²⟩ is 0.20, against 0.00 for a pure singlet), and no energy is corrected for that.", "ωB97M-V": 2.67, "PBE0-D3(BJ)": 2.88, "r²SCAN-D4": 2.97, "B2GP-PLYP-D3(BJ)": 2.98}, {"member": "e⁻ + TaCl4(dmae) → TaCl3(dmae)⁻ + Cl (X = dmae, 2-dimethylaminoethoxo)", "ωB97M-V": 2.78, "PBE0-D3(BJ)": 2.99, "r²SCAN-D4": 3.22, "B2GP-PLYP-D3(BJ)": 3.2}, {"member": "e⁻ + TaCl4(dmp) → TaCl3(dmp)⁻ + Cl (X = dmp, 3-dimethylaminopropyl)", "ωB97M-V": 2.54, "PBE0-D3(BJ)": 2.72, "r²SCAN-D4": 2.9, "B2GP-PLYP-D3(BJ)": 2.92}], "agreement": {"margin": 0.05, "all methods": {"on_each_member's_sign": {"agree": 43, "disagree": 0}, "on_each_pair's_order": {"agree": 778, "disagree": 29, "too_close_to_tell": 96}}, "PBE0-D3(BJ) against ωB97M-V": {"on_each_member's_sign": {"agree": 43, "disagree": 0}, "on_each_pair's_order": {"agree": 801, "disagree": 14, "too_close_to_tell": 88}, "mean_difference": 0.204, "mean_absolute_difference_as_percent_of_the_mean_size": 10.6, "mean_absolute_difference_in_changes_between_members_as_percent_of_their_mean_size": 20.4}, "r²SCAN-D4 against ωB97M-V": {"on_each_member's_sign": {"agree": 43, "disagree": 0}, "on_each_pair's_order": {"agree": 822, "disagree": 16, "too_close_to_tell": 65}, "mean_difference": 0.351, "mean_absolute_difference_as_percent_of_the_mean_size": 17.9, "mean_absolute_difference_in_changes_between_members_as_percent_of_their_mean_size": 21.4}, "B2GP-PLYP-D3(BJ) against ωB97M-V": {"on_each_member's_sign": {"agree": 43, "disagree": 0}, "on_each_pair's_order": {"agree": 823, "disagree": 12, "too_close_to_tell": 68}, "mean_difference": 0.315, "mean_absolute_difference_as_percent_of_the_mean_size": 16.3, "mean_absolute_difference_in_changes_between_members_as_percent_of_their_mean_size": 19.2}, "CCSD(T) against ωB97M-V": {"on_each_member's_sign": {"agree": 15, "disagree": 0}, "on_each_pair's_order": {"agree": 91, "disagree": 2, "too_close_to_tell": 12}, "mean_difference": 0.09, "mean_absolute_difference_as_percent_of_the_mean_size": 5.6, "mean_absolute_difference_in_changes_between_members_as_percent_of_their_mean_size": 26.0}}}]}